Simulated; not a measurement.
{"formula": "VW2Al", "space_group": "Ama2", "property": "surface energy and work function", "of": {"face": "(1 1 1)", "terminations": ["half a plane of Al, with 2 W at 0.84 Å beneath it as cut", "half a plane of Al, with VW at 0.85 Å beneath it as cut"]}, "method": {"name": "r²SCAN on a slab", "program": "dft", "known_error": "In our r²SCAN tests, work functions were 0.2 eV too low on average and up to 0.7 (37 faces of 16 crystals), and five elements' mean surface energies within 21% of measurement; compounds' are untested."}, "notes": ["The surface stress is rough: in our test on one face of a metal, it went from 0.8 to 1.9 N/m with the mesh and the thickness.", "The cut leaves half of one plane on each side, and a face that ends in a whole plane can have very different values.", "The slab's two sides differ, so its energy and stress are their means, and any pair of numbers is in the order of the terminations.", "The slab is bare and stoichiometric. A learned potential (PET-OMat) chose its cut and starting positions, from which r²SCAN relaxed it, with its middle held. A reconstruction may have been missed, and no other thickness was tried.", "The values leave out spin–orbit coupling."], "values": {"mean_surface_energy_J_per_m2": 3.14, "work_function_eV": [4.59, 4.53], "mean_tensile_surface_stress_averaged_over_directions_N_per_m": 3.8, "outer_atoms_move_out_from_slab_middle_A": [{"Al": -0.07}, {"Al": -0.06}]}, "structure": {"cell": {"a": 4.975, "b": 6.877, "c": 6.906}, "sites": [["V", "4b", 0.25, 0.1275, 0], ["W", "4a", 0, 0, 0.3818], ["W", "4b", 0.25, 0.3757, 0.2517], ["Al", "4b", 0.25, 0.2576, 0.6281]], "relaxed_in": "r²SCAN", "starting_structure": "a calculated one from the Open Quantum Materials Database", "slab": {"atoms": 24, "thickness_A": 10.4, "surface_cell": {"a": 4.87, "b": 6.96, "gamma": 89.8}}}, "ground_state": {"method": "r²SCAN", "program": "dft", "energy_above_hull_meV_per_atom": 18, "magnetic_order": "none"}, "notes_on_the_results": {"notes": ["The cut breaks 26.5 W–Al (2.72 to 2.78 Å), 14.7 V–W (2.44 to 3.04 Å), 11.8 W–W (2.49 to 3.02 Å), 8.8 V–Al (2.72 to 2.76 Å) and 2.9 V–V (3.04 Å) bonds per nm², for the two new faces together.", "Another cut of this face gives 3.02 J/m², as the mean of its two sides."]}, "run_times": {"this_property": ["The learned potential PET-OMat, first guess at the structure, which DFT may not use (8 atoms): 13 s on 4 vCPUs (AMD EPYC).", "The learned potential PET-OMat, screening and relaxations of candidate slabs, 3 runs (at most 112 atoms): from 53 s (1 face) to 4.0 min (15 faces) on 16 vCPUs (AMD EPYC), summing to 5.8 min.", "r²SCAN relaxation in a fixed cell, 6 runs (cell with vacuum): from 76 s (24 atoms, 64 k-points, 7 steps) to 4.4 min (48 atoms, 36 k-points, 10 steps) on 16 vCPUs (Intel Xeon), summing to 14 min.", "r²SCAN single point, 11 runs: from 25 s (8 atoms, 2,016 k-points) to 3.0 min (48 atoms, 64 k-points, cell with vacuum) on 16 vCPUs (Intel Xeon), summing to 15 min.", "Together these used 9.4 vCPU-hours.", "These runs were for 6 cuts of its faces together."]}}